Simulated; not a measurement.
{"formula": "LaAuIn2", "space_group": "Cmcm", "property": "relaxed structure and formation energy", "method": {"name": "r²SCAN", "program": "our DFT code", "known_error": "On alloys and other crystals with few anions or none in our tests, it missed measured formation enthalpies by 0.05 eV per atom and volumes by 1.5% on average. Its competing phases and elements may have used any of our builds. Put on one zero, their energies agreed within 0.13 meV per atom in nine of ten, but about one magnetic run in fifty ended in another state."}, "notes": ["A learned potential took the relaxation's first steps, and DFT finished it. No distortion of lower symmetry was looked for, except any that an order of spins or orbitals brings, so the crystal may be unstable against one.", "The values with spin–orbit coupling rest on a further run, with no atom moved. All the others leave it out. In our tests on six compounds, our DFT code and VASP differed by 0.01 eV per atom on average in the coupling's effect on the formation energy.", "The hull is built from a list of measured and predicted phases of these elements, in the same method. Most of those were relaxed by a learned potential and then loosely by DFT, which in a few left the potential's cell as it was.", "In our tests the cohesive energies of 22 transition metals missed by 0.4 eV per atom on average, and a compound carries its elements' errors in proportion.", "The states at the Fermi level are averaged over about 0.1 eV.", "The formation energy is relative to double hcp La, fcc Au and tetragonal In.", "Our list of phases has no other structure of this formula, so none was compared."], "values": {"formation_energy_eV_per_atom": -0.701, "energy_above_hull_meV_per_atom": 19, "cohesive_energy_eV_per_atom": 3.74, "band_gap_eV": 0.0, "states_at_fermi_level_per_eV_per_atom": 0.43, "unenhanced_sommerfeld_coefficient_mJ_per_K2_per_mol_of_atoms": 1.01, "density_g_per_cm3": 9.51, "volume_Å3_per_atom": 24.69, "magnetic_order": "none", "formation_energy_with_spin_orbit_eV_per_atom": -0.717, "band_gap_with_spin_orbit_eV": 0.0, "states_at_fermi_level_with_spin_orbit_per_eV_per_atom": 0.43, "dimensions_of_bonding": 3, "is_polar": false, "nearest_neighbours_Å": {"Au–In": 2.89, "La–Au": 3.23}, "neighbours": {"La": "3 Au (1 at 3.23 and 2 at 3.36 Å) and 10 In (4 at 3.30, 2 at 3.50 and 4 at 3.70 Å)", "Au": "6 In (2 at 2.89 and 4 at 2.93 Å) and 3 La (1 at 3.23 and 2 at 3.36 Å)", "In": "3 Au (1 at 2.89 and 2 at 2.93 Å), 2 In at 2.96 and 3.00 Å and 5 La (2 at 3.30, 1 at 3.50 and 2 at 3.70 Å) [2 more In at 3.67 Å]"}, "lowest_mixture_of_other_formulas": [{"formula": "La3Au4In7", "space_group": "C2/m", "share_of_atoms": 0.583, "formation_energy_eV_per_atom": -0.693, "structure_is_from": "Alexandria"}, {"formula": "LaAuIn", "space_group": "P-62m", "share_of_atoms": 0.25, "formation_energy_eV_per_atom": -0.866, "structure_is_from": "the Materials Project"}, {"formula": "LaIn3", "space_group": "P6_3/mmc", "share_of_atoms": 0.167, "formation_energy_eV_per_atom": -0.598, "structure_is_by_analogy": true}], "energy_above_that_mixture_meV_per_atom": 19}, "structure": {"cell": {"a": 4.793, "b": 11.162, "c": 7.385}, "sites": [["La", "4c", 0, 0.0854, 0.25], ["Au", "4c", 0, 0.7964, 0.25], ["In", "8f", 0, 0.3698, 0.0498]], "relaxed_in": "r²SCAN", "before_relaxation": {"source": "a calculated one from the Alexandria database", "space_group": "Cmcm", "cell": {"a": 4.826, "b": 11.191, "c": 7.434}, "sites": [["La", "4c", 0, 0.086, 0.25], ["Au", "4c", 0, 0.7975, 0.25], ["In", "8f", 0, 0.3706, 0.0493]]}}, "notes_on_the_results": {"notes": ["The relaxed crystal is itself among the listed phases, one from Alexandria.", "No lower state came from starting with parallel or opposed spins."]}, "run_times": {"relaxation_and_ground_state": ["The learned potential PET-MAD, first guess at the structure, which DFT may not use (8 atoms): 13 s on 4 vCPUs (AMD EPYC).", "Our DFT code, r²SCAN single point, 7 runs (8 atoms): from 12 s (48 k-points, spin-polarised) to 30 s (540 k-points) on 4 vCPUs, summing to 2.5 min.", "Our DFT code, r²SCAN single point, 4 runs (16 atoms, 96 k-points, spin-polarised, light settings): 12 to 30 s each on 16 vCPUs, summing to 75 s.", "Our DFT code, r²SCAN relaxation, 2 runs (8 atoms): 13 s (192 k-points, 6 steps) and 15 s (540 k-points, 4 steps) on 16 vCPUs (AMD EPYC).", "Our DFT code, r²SCAN single point with band energies (8 atoms, 240 k-points, bands at 208 k-points): 11 s on 16 vCPUs (AMD EPYC).", "Our DFT code, r²SCAN single point with density of states (8 atoms, 108 k-points, 864-point k-mesh for the density of states): 10 s on 16 vCPUs (AMD EPYC).", "Our DFT code, r²SCAN+SOC single point with density of states (8 atoms, 108 k-points, 864-point k-mesh for the density of states): 57 s on 16 vCPUs (Intel Xeon).", "Together these used 59 vCPU-minutes."]}}